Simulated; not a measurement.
{"formula": "CuNiPdSe4", "space_group": "Imma", "property": "band gap", "method": {"name": "HSE06, without phonons or spin–orbit coupling", "program": "dft", "known_error": "In our tests HSE06 left no gap in two magnets that are measured to have one of about 1 eV or more."}, "notes": ["The calculation keeps the crystal's symmetry, so it could miss a gap that needs orbitals or charges to order, or atoms to pair.", "The remaining notes are on the crystal's structure and ground state.", "Without a U, r²SCAN can turn an insulating sulfide or selenide with moments into a metal, as r²SCAN did GaV₄S₈ in our tests, though most such metals had no gap in HSE06 either.", "r²SCAN can give a metal moments that are too large, or that the real one lacks, and can choose the wrong order."], "structure": {"cell": {"a": 7.167, "b": 7.337, "c": 10.328}, "sites": [["Cu", "4e", 0, 0.25, 0.6326], ["Ni", "4c", 0.25, 0.25, 0.25], ["Pd", "4a", 0, 0, 0], ["Se", "8h", 0, 0.0243, 0.2434], ["Se", "8i", 0.239, 0.25, 0.013]], "relaxed_in": "r²SCAN", "starting_structure": "a calculated one from the Alexandria database"}, "values": {"band_gap_eV": 0.0, "sizes_of_the_largest_moments_within_atomic_spheres_μB": {"Ni": 1.22}}, "ground_state": {"method": "r²SCAN", "program": "dft", "energy_above_hull_meV_per_atom": 0, "band_gap_eV": 0.0, "magnetic_order": "ferromagnetic"}, "notes_on_the_results": {"notes": ["Neither spin has a gap at the Fermi level in HSE06."]}, "run_times": {"this_property": ["HSE06 single point with band energies (14 atoms, 4×4×4 k-mesh, bands at 7 k-points, spin-polarised): 2.2 min on 16 vCPUs (AMD EPYC).", "HSE06 single point with band energies (14 atoms, 4×4×4 k-mesh, bands at 7 k-points, spin-polarised): 91 s on 32 vCPUs (AMD EPYC).", "PBEsol+U single point, 6 runs (14 atoms, 2×2×2 k-mesh, spin-polarised): 8 to 10 s each on 4 vCPUs (AMD EPYC), summing to 52 s.", "PBEsol+U search for the lowest filling of the orbitals (14 atoms, 2×2×2 k-mesh, spin-polarised, light settings): 24 s on 4 vCPUs (AMD EPYC).", "Together these used 89 vCPU-minutes."]}}